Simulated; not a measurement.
{"capacitor": "A film of wurtzite ZnO (0001), 8 cation planes thick, at the polar bulk's lattice, between Zr-ended ZrN(111) electrodes", "model": "It's a periodic stack at 0 K, which starts as one domain with abrupt, coherent interfaces, though the search may move their outermost anions. One slab of the electrode joins the film's top to the next image's bottom, which shorts the capacitor. The cell's area is 9.0 Å², each plane has 1 of the film's cations, and the electrodes are strained onto it. Unless a change is named, the film starts stoichiometric, in whole bilayers. Polarisation is counted from the flat, layered form's, so it points to the metal-polar face.", "method": "Plane-wave PAW DFT in VASP 6.6.1 at 520 eV, with 14 irreducible k-points, Gaussian smearing of 0.15 eV and no spin. For each face the learned potential PET-MAD proposed structures, from a basin-hopping search of the registry and the outermost atoms' places, at one orientation of the electrode. Where it found several low ones, they were ranked by three DFT steps each, in a film of 6 cation planes whose middle was held as in the bulk. The whole stack's atoms and its third cell vector were then relaxed in r²SCAN+rVV10, with PET-MAD proposing the steps. Every other method is a single point on that structure. A barrier is the distance from the Fermi level to the film's band edge, extrapolated to its outermost cations along the straight line of the electrostatic potential at its middle's atoms, whose slope is the field. In a polar (001) fluorite that line is fitted with a tail from each face, which falls to 31% a plane, so its field is the one that the middle would have without the faces' distortions. r²SCAN+rVV10's edges are those of a crystal that repeats the film's middle, on a Γ-centred mesh and without spin–orbit coupling. Each other method's edges are those, moved by its difference from r²SCAN+rVV10 in the bulk. r²SCAN+rVV10, PBEsol, LDA and RPBE, whose gaps are too small, are each self-consistent in the whole stack. The values with HSE06's edges keep r²SCAN+rVV10's potential and Fermi level in the stack. The polarisation is the Berry phase of the crystal that repeats the middle, and the displacement field adds the electrons' response to the film's field, by PBEsol's optical permittivity. A layer's offset is null where it lacks a fifth or more of the bulk's anions. A contact is a pair within 1.2 times the sum of its covalent radii, and isn't a bond where anions lie between two metals.", "known_errors": "These ideal interfaces miss our marks against measured ones, which are rough, oxidised and full of defects. Our 52 barriers with HSE06's edges are a mean of 0.6 eV (28%) off, counting three that we couldn't calculate as wholly wrong, and their changes between electrodes 0.47 eV (94%), with 71% of signs right. In GaN the Fermi level always came out too near the valence band, by up to 1.2 eV. In our own tests, HSE06 in the whole stack differed from its edges alone by a mean of 0.15 eV, and by up to 0.7 (25%). An electrode twice as thick moved two stacks' barriers by up to 0.07 eV (3%), and Quantum ESPRESSO matched VASP's PBEsol barriers to a mean of 0.01 eV (under 1%). The barriers' changes on switching also miss our mark. Eight are a mean of 0.7 eV (130%) from measured ones, which is worse than guessing no change. SrRuO₃'s screening length on BaTiO₃ is 2.1 and 3.4 times two measured ones. An electrode twice as thick moved two stacks' changes by 0.05 eV (14 and 10%). Faces of nearly the same energy can have very different barriers, and the search can miss a lower one. Between HfO₂, Hf₀.₅Zr₀.₅O₂ and ZrO₂ on one electrode, beyond the usual shift between those films, 30% of the barriers differed by over 0.25 eV (14% of their mean), and the worst by 2.5 eV, which can reverse the change on switching. So such a difference may come from the face that was found, and not from the film or electrode.", "numerical_checks": "The relaxation took 22 DFT points, and left a largest force of 0.028 eV/Å. A single point with spin ended with no moment over 0.05 µB. A finer k-mesh moves PBEsol's barriers by up to 0.117 eV (16.5% of its gap), and the voltage across the film from -0.027 to 0.204 V (by 845%).", "doubts": ["Some of these results are doubtful; see the notes after them."], "the_film's_bulk": {"lattice": "stress-free", "atoms_in_its_cell": 4, "that_cell's_r²SCAN+rVV10_edges_A": [3.227, 3.227, 5.199], "angles_deg": [90.0, 90.0, 120.0], "gaps_eV": {"r²SCAN+rVV10": 1.19, "PBEsol": 0.71, "LDA": 0.76, "RPBE": 0.91, "HSE06": 2.55}, "the_polar_phase's_r²SCAN+rVV10_polarisation_across_the_film_uC_per_cm2": 85.2, "its_PBEsol_optical_permittivity": 4.97}, "the_electrodes": {"crystal": "rock-salt ZrN", "face": "Zr-ended ZrN(111)", "r²SCAN+rVV10_bulk_a_b_c_A": [4.577, 4.577, 4.577], "principal_strains_to_fit_the_film_percent": [-0.3, -0.3], "atomic_planes": 7, "atoms_in_its_first_plane": {"Zr": 1}}, "on_switching": {"about": "The downward state is the upward one inverted. Each polarity has its own lowest interfaces, so these include any change in their bonding or registry, which a real electrode may not follow. The effective screening length is ε₀ times the barrier's change over the displacement field's, and is negative where that bonding outweighs the imperfect screening.", "either_electrode": {"electron_barrier_with_the_polarisation_pointing_away_less_towards_it_eV": {"r²SCAN+rVV10": 0.04, "PBEsol": 0.03, "LDA": 0.01, "RPBE": 0.04, "the_methods_agree_in_sign": "too close to tell", "PBEsol_on_a_finer_k-mesh": -0.2}, "r²SCAN+rVV10_effective_screening_length_A": 0.002}}, "polarised_upwards": {"outcome": "It stays polar, with 99% of the bulk's polarisation across its middle.", "between_the_outermost_cation_planes_A": 17.66, "barriers_at_the_bottom_and_top_eV": {"HSE06's edges on r²SCAN+rVV10's line-up": {"for_electrons": [0.36, 0.32], "for_holes": [2.19, 2.23]}, "r²SCAN+rVV10": {"for_electrons": [-0.08, -0.13], "for_holes": [1.27, 1.31]}, "PBEsol": {"for_electrons": [-0.42, -0.45], "for_holes": [1.13, 1.15]}, "LDA": {"for_electrons": [-0.4, -0.41], "for_holes": [1.16, 1.17]}, "RPBE": {"for_electrons": [-0.24, -0.28], "for_holes": [1.16, 1.19]}, "PBEsol_on_a_finer_k-mesh": {"for_electrons": [-0.53, -0.33], "for_holes": [1.24, 1.04]}}, "upward_field_in_the_film_MV_per_cm": {"r²SCAN+rVV10": -0.2, "PBEsol": -0.2, "LDA": -0.1, "RPBE": -0.2}, "r²SCAN+rVV10_in_the_middle": {"upward_polarisation_of_its_structure_at_no_field_uC_per_cm2": 84.7, "upward_displacement_field_uC_per_cm2": 84.6, "strain_across_the_film_percent": -0.1}, "r²SCAN+rVV10_cation_planes_from_the_bottom": {"height_A": [0.0, 2.61, 5.21, 7.81, 10.4, 13.0, 15.71, 17.66], "cations'_offset_above_their_layer's_anions_A": [2.9, 0.61, 0.62, 0.62, 0.62, 0.62, 0.73, -2.01], "that_offset_in_the_bulk_A": [0.63, 0.63, 0.63, 0.63, 0.63, 0.63, 0.63, 0.63], "states_at_the_Fermi_level_per_eV_and_cation": [0.3, 0.017, 0.0015, 0.00012, 0.00044, 0.0056, 0.041, 0.15], "cations'_mean_Bader_charge_e": [0.34, 1.26, 1.27, 1.27, 1.27, 1.27, 0.92, 0.3]}, "r²SCAN+rVV10_interfaces": {"bottom": {"outermost_cations_to_the_electrode's_first_plane_A": 3.88, "that_plane's_buckling_A": 0.0, "outermost_non-metals'_heights_beyond_those_cations_A": {"O": [2.9]}, "contacts_from_the_film_to_the_electrode": [{"pair": "O–Zr", "per_nm2": 33.3, "shortest_and_mean_A": [2.09, 2.1]}], "this_face_has_reacted": "The electrode took 1 of the film's O in each cell, against 1 of its cations in a plane.", "Bader_charge_of_the_electrode's_nearer_half_e_per_nm2": 14.68, "outermost_non-metals'_mean_Bader_charges_e": {"O": -1.35}, "search": "PET-MAD relaxed 192 structures, and DFT tried 4. In J/m² over the chosen one they had 0.06, 0.04, 0.00, 0.09 in r²SCAN+rVV10, roughly, and -0.01, -0.01, 0.00, 0.00 on PET-MAD."}, "top": {"outermost_cations_to_the_electrode's_first_plane_A": 3.17, "that_plane's_buckling_A": 0.0, "outermost_non-metals'_heights_beyond_those_cations_A": {"O": [2.01]}, "contacts_from_the_film_to_the_electrode": [{"pair": "O–Zr", "per_nm2": 33.3, "shortest_and_mean_A": [2.19, 2.19]}], "the_film_is_reconstructed_here": "Its outermost cations lie up to 1.9 Å from the bulk's sites.", "this_face_has_reacted": "The electrode took 1 of the film's O in each cell, against 1 of its cations in a plane.", "Bader_charge_of_the_electrode's_nearer_half_e_per_nm2": 12.18, "outermost_non-metals'_mean_Bader_charges_e": {"O": -1.39}, "search": "PET-MAD relaxed 192 structures, and DFT tried 3. In J/m² over the chosen one they had 0.04, 0.00, 0.28 in r²SCAN+rVV10, roughly, and -0.00, 0.00, 0.27 on PET-MAD."}}, "r²SCAN+rVV10_structure": {"formula": "Zn8O8Zr4N3", "cell_A": [[3.227, 0.0, 0.0], [-1.614, 2.795, 0.0], [-1.619, 0.959, 32.627]], "atoms_x_y_z_A": "Zr -0.06 0.27 -6.56; N 1.54 1.20 -5.17; Zr -0.08 2.14 -3.88; O -0.07 0.27 -2.90; Zn -0.10 0.29 0.00; O -0.10 0.30 2.00; Zn 1.52 1.23 2.61; O 1.53 1.22 4.59; Zn -0.08 0.29 5.21; O -0.08 0.30 7.18; Zn 1.53 1.23 7.81; O 1.54 1.22 9.78; Zn -0.07 0.29 10.40; O -0.08 0.30 12.38; Zn 1.53 1.23 13.00; O 1.52 1.23 14.97; Zn -0.09 0.30 15.71; Zn -0.06 2.17 17.66; O -0.09 2.16 19.67; Zr -0.09 0.30 20.83; N 1.53 1.23 22.07; Zr -0.09 2.17 23.42; N -0.08 0.30 24.76"}}, "notes_on_the_results": {"doubts": ["In this stack, the bottom face reacted in the search and isn't abrupt, as the electrode took 1 of the film's O in each cell, against 1 of its cations in a plane.", "In this stack, the top face reacted in the search and isn't abrupt, as the electrode took 1 of the film's O in each cell, against 1 of its cations in a plane.", "In this stack, a finer k-mesh moves PBEsol's barriers by up to 0.117 eV (16.5% of its gap), and the voltage across the film from -0.027 to 0.204 V (by 845%).", "In this stack, in r²SCAN+rVV10 a band edge at a face is within 0.3 eV of the Fermi level or past it, so carriers may spill into the film and screen it more than they would with the true gap."]}, "run_times": ["r²SCAN+rVV10 relaxation of the film's bulk crystal in VASP (4 atoms): 208 s on 32 vCPUs (AMD EPYC).", "r²SCAN+rVV10, PBEsol, LDA, RPBE, TASK band edges of the film's bulk crystal in VASP (4 atoms): 60 s on 32 vCPUs (AMD EPYC).", "HSE06 band edges of the film's bulk crystal in VASP (4 atoms): 144 s on 32 vCPUs (AMD EPYC).", "r²SCAN+rVV10 Berry phases and PBEsol optical permittivity of the film's bulk crystal in VASP (4 atoms): 251 s on 32 vCPUs (AMD EPYC).", "r²SCAN+rVV10 relaxation of an electrode's bulk crystal in VASP (8 atoms): 993 s on 16 vCPUs (AMD EPYC).", "search for an interface's structure with the learned potential PET-MAD, 2 runs (15 atoms): 73 to 83 s each on 32 vCPUs (Intel Xeon).", "first relaxation of a capacitor with the learned potential PET-MAD, 7 runs (19 to 23 atoms): 11 to 16 s each on 8 vCPUs (AMD EPYC, Intel Xeon).", "r²SCAN+rVV10 relaxation of a capacitor in VASP, with steps from PET-MAD, 7 runs (19 to 23 atoms): 472 to 2,473 s each on 32 vCPUs (AMD EPYC, Intel Xeon).", "r²SCAN+rVV10 single point of a capacitor in VASP, with Bader charges by critic2 (23 atoms): 248 s on 32 vCPUs (AMD EPYC).", "PBEsol, LDA, RPBE single points of a capacitor in VASP (23 atoms): 190 s on 32 vCPUs (AMD EPYC).", "PBEsol single point of a capacitor in VASP (23 atoms): 142 s on 32 vCPUs (AMD EPYC).", "r²SCAN+rVV10 single point of a capacitor with spin in VASP (23 atoms): 473 s on 32 vCPUs (AMD EPYC).", "r²SCAN+rVV10 band edges and Berry phase of a crystal that repeats the film's middle in VASP (4 atoms): 51 s on 32 vCPUs (AMD EPYC)."]}